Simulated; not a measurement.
{"formula": "BaSrYNbO6", "space_group": "P-1", "property": "orbital make-up of the electronic states", "method": {"name": "r²SCAN, with Löwdin's projections of the states", "program": "our DFT code", "known_error": "In our tests on 61 crystals, our DFT code and VASP agreed within 0.05 eV on a centre and 1 point on a share nine times in ten, but another choice of orbitals often changes a share by 10 to 60% of itself, and typically moves a centre by 0.1 eV, or by 0.3 for an early metal's d and 0.7 for a metal's p."}, "notes": ["Our DFT code projects the states on free atoms' orbitals, made orthogonal by Löwdin's method, and our own script averages over energy, so counts and shares are approximate.", "A shell's centre is the mean energy of the middle 80% of its filled states, over all its element's atoms, and its marks are the means around their 10% and 90% points. Its count includes its share of the bonds, so a formally empty shell has one too.", "What a shell has below the lowest energy that is counted, as in the 2s bands of N, O and F, is left out, so its count can be short.", "Energies are from the valence-band top, and states are counted down to −12 eV, or −17 for Ba 5p. A shell may have gaps between its marks, so its centre is a mean and needn't be a level. Weight in a distant band can pull a mark far out, and the centre too.", "The shares of the highest filled and the lowest empty state are means over any states that are degenerate with them. Those within 0.3 eV can differ, since a flatter band nearby can outweigh that state.", "The rest of the states lies in shells that aren't named, such as most elements' outer s, or in no orbital, as between the atoms. Most metals' empty p shells aren't projected on, so their neighbours' counts and shares take in part of that weight.", "The empty d shells of Ba and Sr are projected on for the shares, and not for the counts.", "The d shells of Ba, Sr and Y are wide enough to take in part of the neighbours' states, so their weight in the filled states can be too high.", "These states are calculated without spin–orbit coupling, which would split Ba 5p.", "The remaining notes are on the crystal's structure and ground state.", "In a wide-gap oxide of Ti, V, Nb, Ta, Mo or W, the gap in r²SCAN is typically 0 to 15% below the measured edge of absorption, by our tests."], "structure": {"cell": {"a": 5.917, "b": 5.917, "c": 8.355, "alpha": 89.8, "beta": 89.9, "gamma": 89.63}, "sites": [["Ba", "2i", 0.0051, 0.5111, 0.2501], ["Sr", "2i", 0.5017, 0.0177, 0.2496], ["Y", "1a", 0, 0, 0], ["Y", "1h", 0.5, 0.5, 0.5], ["Nb", "1b", 0, 0, 0.5], ["Nb", "1e", 0.5, 0.5, 0], ["O", "2i", 0.0631, 0.9779, 0.7351], ["O", "2i", 0.2118, 0.2596, 0.4852], ["O", "2i", 0.2386, 0.2904, 0.0116], ["O", "2i", 0.2621, 0.7925, 0.4565], ["O", "2i", 0.2964, 0.7661, 0.0425], ["O", "2i", 0.4539, 0.5432, 0.7648]], "relaxed_in": "r²SCAN", "starting_structure": "a calculated one from the Alexandria database"}, "values": {"filled_shells": {"Ba 5p": {"electrons_per_atom": 5.9, "centre_eV": -10.28, "lower_mark_eV": -10.4, "upper_mark_eV": -9.1}, "Y 4d": {"electrons_per_atom": 1.3, "centre_eV": -2.18, "lower_mark_eV": -4.2, "upper_mark_eV": -0.8}, "Nb 4d": {"electrons_per_atom": 2.5, "centre_eV": -3.1, "lower_mark_eV": -3.7, "upper_mark_eV": -2.4}, "O 2p": {"electrons_per_atom": 5.1, "centre_eV": -1.54, "lower_mark_eV": -3.3, "upper_mark_eV": -0.3}}, "shares_within_0.3_eV_of_the_valence_band_top_percent": {"O 2p": 95, "Sr 4d": 1, "Ba 5d": 1, "the rest": 2}, "shares_within_0.3_eV_of_the_conduction_band_bottom_percent": {"Nb 4d": 62, "Y 4d": 19, "O 2p": 10, "Ba 5d": 3, "Sr 4d": 3, "the rest": 3}, "shares_of_the_highest_filled_state_percent": {"O 2p": 96, "Ba 5d": 2, "Sr 4d": 1, "the rest": 1}, "shares_of_the_lowest_empty_state_percent": {"Nb 4d": 60, "Y 4d": 23, "O 2p": 8, "Ba 5d": 4, "Sr 4d": 2, "the rest": 2}}, "ground_state": {"method": "r²SCAN", "program": "our DFT code", "energy_above_hull_meV_per_atom": 13, "magnetic_order": "none"}, "notes_on_the_results": {"notes": ["The highest energy at which Ba 5p holds most of the states is −10.06 eV, and the next band begins 6.15 eV above that."]}, "run_times": {"this_property": ["Our DFT code, r²SCAN single point with density of states, 2 runs (20 atoms, 75 k-points, 700-point k-mesh for the density of states): 67 s to 1.7 min each on 16 vCPUs (AMD EPYC).", "Of these, the runs added for the analysis of the shells (methods run: r²SCAN) used 18 vCPU-minutes.", "Of these, the runs added for the analysis of the band edges (methods run: r²SCAN) used 27 vCPU-minutes.", "A calculation may also rest on runs that weren't added for it."]}}